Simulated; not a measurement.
{"formula": "K3OsO4(OH)2", "space_group": "P2_1/m", "property": "band gap", "method": {"name": "HSE06, without phonons or spin–orbit coupling", "program": "dft", "known_error": "In our one test on a magnet of a 4d or 5d metal HSE06's gap was about 2 eV wider than the measured one, and in 44 magnetic insulators of 3d metals it missed by 0.7 eV on average."}, "notes": ["The least direct gap is taken within one spin.", "Spin–orbit coupling, which is left out, may change this gap.", "An atomic sphere holds only a third to three quarters of a 4d or 5d ion's spin.", "Coordinates of k are in the reciprocal axes of the conventional cell.", "The remaining notes are on the crystal's structure and ground state.", "The magnetic orders were compared without spin–orbit coupling, which is strong on Os, and can change which is lowest.", "r²SCAN can choose the wrong magnetic order, or give one to a crystal that really has none."], "caution": "The crystal's structure or ground state is in some doubt; see the notes after the results.", "values": {"band_gap_eV": 2.12, "gap_type": "indirect", "valence_top_at": "zone-boundary point k = (0.5, 0, −0.5)", "conduction_bottom_at": "zone-boundary point k = (0, 0, 0.5)", "least_direct_gap_eV": 2.17, "least_direct_gap_at": "zone-boundary point k = (0, 0, 0.5)", "band_gap_with_spin_orbit_eV": null, "sizes_of_the_largest_moments_within_atomic_spheres_μB": {"Os": 0.37, "O": 0.14}}, "structure": {"cell": {"a": 6.399, "b": 9.439, "c": 6.49, "beta": 117.56}, "sites": [["K", "2e", -0.0013, 0.25, 0.065], ["K", "4f", 0.2427, 0.5721, 0.5215], ["Os", "2e", 0.3943, 0.25, 0.8088], ["O", "2e", 0.1472, 0.25, 0.5255], ["O", "2e", 0.5221, 0.25, 0.116], ["O", "4f", 0.1802, 0.0843, 0.8448], ["O", "4f", 0.4279, 0.6121, 0.228], ["H", "4f", 0.2823, 0.0308, 0.9831]], "relaxed_in": "r²SCAN", "starting_structure": "a guess, made by putting other elements into another crystal's structure, and relaxing or resizing it with learned potentials"}, "ground_state": {"method": "r²SCAN", "program": "dft", "energy_above_hull_meV_per_atom": 0, "band_gap_eV": 0.82, "band_gap_with_spin_orbit_eV": 0.8, "magnetic_order": "ferromagnetic", "kind_of_order_is_decided_in_this_method": false}, "notes_on_the_results": {"notes": ["Both edges belong to the majority spin.", "HSE06 with spin–orbit coupling isn't set up here for magnets. The change that the coupling makes in r²SCAN would leave a gap of 2.10 eV, but what it does to this partly filled shell there needn't hold in HSE06.", "The remaining notes are on the crystal's structure and ground state.", "The magnetic order is undecided, since the lowest states are too close to rank with confidence.", "The gap depends on the order: in r²SCAN and on the same k-points, another state, with opposed spins and no net moment, has a gap that is 0.07 eV wider."]}, "run_times": {"this_property": ["HSE06 single point with band energies (24 atoms, 24 k-points, bands at 4 k-points, spin-polarised): 77 s on 16 vCPUs (Intel Xeon)."]}}